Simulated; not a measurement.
{"formula": "K2TiCl4F", "space_group": "P4/mmm", "property": "band gap", "method": {"name": "HSE06, without phonons or spin–orbit coupling", "program": "dft", "known_error": "In our tests on 44 magnetic insulators of 3d metals, HSE06 missed the measured gap, mostly an edge of absorption, by 0.7 eV on average, and was usually too wide."}, "notes": ["Whether the gap is direct is judged in the zone of the magnetic cell, which is twice as large as the crystal's primitive cell and folds its bands.", "Excitations within a partly filled d shell can absorb light far below this gap.", "The remaining notes are on the crystal's structure and ground state.", "r²SCAN+U+rVV10 can choose the wrong magnetic order, or give one to a crystal that really has none.", "A U can give moments to a compound with one d electron that really has none, as it does the metal SrVO₃, and VO₂, whose ions really pair."], "values": {"band_gap_eV": 2.95, "gap_type": "indirect, but nearly direct", "least_direct_gap_eV": 2.98, "sizes_of_the_largest_moments_within_atomic_spheres_μB": {"Ti": 0.69}}, "structure": {"cell": {"a": 7.214, "c": 3.939}, "sites": [["K", "2e", 0, 0.5, 0.5], ["Ti", "1a", 0, 0, 0], ["Cl", "4j", 0.2382, 0.2382, 0], ["F", "1b", 0, 0, 0.5]], "relaxed_in": "r²SCAN+U+rVV10 (U = 1.4 eV on Ti)", "starting_structure": "a calculated one, made by putting other elements into a structure from the Materials Project or the Crystallography Open Database and relaxing it with the learned potential PET-OMat"}, "ground_state": {"method": "r²SCAN+U+rVV10", "program": "dft", "energy_above_hull_meV_per_atom": 0, "band_gap_eV": 1.92, "magnetic_order": "antiferromagnetic"}, "run_times": {"this_property": ["HSE06 single point with band energies (16 atoms, 3×3×3 k-mesh, bands at 4 k-points, spin-polarised): 47 s on 16 vCPUs (Intel Xeon)."]}}